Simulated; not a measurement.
{"formula": "Cs4Rb2Zn2O5", "space_group": "Cm", "property": "band gap", "method": {"name": "HSE06, without phonons or spin–orbit coupling, but for the values that name the coupling", "program": "dft", "known_error": "In our tests on 31 oxides and halides of Zn, Cd, Ga, In, Ge, Sn or Sb, HSE06's gap was nearly always narrower than the measured one, by 0.55 eV on average."}, "notes": ["HSE06's band edges were sought on its k-mesh, at points where the ground state's bands lie at or near their edges, and where its own levels pointed to a narrower gap. So a place that symmetry doesn't fix is usually taken from those bands, and is only rough.", "Coordinates of k are in the reciprocal axes of the conventional cell."], "values": {"band_gap_eV": 3.05, "gap_type": "indirect", "valence_top_at": "near k = (0.68, 0, −0.05)", "conduction_bottom_at": "Γ", "least_direct_gap_eV": 3.19, "least_direct_gap_at": "Γ", "band_gap_with_spin_orbit_eV": 3.05}, "structure": {"cell": {"a": 7.35, "b": 12.147, "c": 7.111, "beta": 93.51}, "sites": [["Cs", "2a", 0, 0, 0], ["Cs", "2a", 0.2856, 0, 0.5902], ["Cs", "4b", 0.1385, 0.2878, 0.7906], ["Rb", "4b", 0.1384, 0.2697, 0.2939], ["Zn", "2a", 0.4342, 0, 0.1214], ["Zn", "2a", 0.8393, 0, 0.4788], ["O", "2a", 0.6118, 0, 0.3305], ["O", "4b", 0.3353, 0.1345, 0.033], ["O", "4b", 0.4446, 0.3641, 0.5487]], "relaxed_in": "r²SCAN", "starting_structure": "a calculated one from the Open Quantum Materials Database"}, "ground_state": {"method": "r²SCAN", "program": "dft", "energy_above_hull_meV_per_atom": 8, "band_gap_eV": 2.17, "magnetic_order": "none"}, "notes_on_the_results": {"notes": ["Spin–orbit coupling doesn't change the gap in r²SCAN on this structure, and so is taken not to change HSE06's."]}, "run_times": {"this_property": ["HSE06 single point with band energies (13 atoms, 32 k-points, bands at 4 k-points): 58 s on 16 vCPUs (Intel Xeon).", "r²SCAN+SOC single point with band energies (13 atoms, 36 k-points, with a search for the band edges over many further k-points): 66 s on 16 vCPUs (Intel Xeon).", "Together these used 33 vCPU-minutes.", "Of these, the runs added for a study of the band edges with spin–orbit coupling (methods run: r²SCAN+SOC) used 18 vCPU-minutes.", "A calculation may also rest on runs that weren't added for it."]}}